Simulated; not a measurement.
{"formula": "Sc8C3N", "space_group": "R-3m", "property": "surface energy and work function", "of": {"face": "(0 1 -1 2)", "terminations": ["Sc4CN, with Sc4C2 at 2.34 Å beneath it as cut", "Sc4C2, with Sc4CN at 2.34 Å beneath it as cut"]}, "method": {"name": "r²SCAN on a slab", "program": "dft", "known_error": "In our r²SCAN tests, work functions were 0.2 eV too low on average and up to 0.7 (37 faces of 16 crystals), and five elements' mean surface energies within 21% of measurement; compounds' are untested."}, "notes": ["The surface stress is rough: in our test on one face of a metal, it went from 0.8 to 1.9 N/m with the mesh and the thickness.", "The cut breaks 36.4 Sc–Sc (3.10 to 3.56 Å), 6.8 Sc–C (2.27 to 2.28 Å) and 2.3 Sc–N (2.26 Å) bonds per nm², for the two new faces together.", "The slab's two sides differ, so its energy and stress are their means, and any pair of numbers is in the order of the terminations.", "The slab is bare and stoichiometric. A learned potential (PET-OMat) chose its cut and starting positions, from which r²SCAN relaxed it, with its middle held. A reconstruction may have been missed, and no other thickness was tried."], "values": {"mean_surface_energy_J_per_m2": 1.23, "work_function_eV": [2.89, 2.99], "mean_tensile_surface_stress_averaged_over_directions_N_per_m": 1.5, "outer_atoms_move_out_from_slab_middle_A": [{"Sc": -0.07, "C": -0.06, "N": -0.12}, {"Sc": -0.05, "C": -0.11}]}, "structure": {"cell": {"a": 6.607, "c": 16.362}, "sites": [["Sc", "6c", 0, 0, 0.243], ["Sc", "18h", 0.1661, 0.8339, 0.575], ["C", "9d", 0.5, 0, 0.5], ["N", "3b", 0, 0, 0.5]], "relaxed_in": "r²SCAN", "starting_structure": "a calculated one from the Alexandria database", "slab": {"atoms": 36, "thickness_A": 14.1, "surface_cell": {"a": 6.61, "b": 6.66, "gamma": 90.0}}}, "ground_state": {"method": "r²SCAN", "program": "dft", "energy_above_hull_meV_per_atom": 0, "magnetic_order": "none"}, "run_times": {"this_property": ["The learned potential PET-OMat, first guess at the structure, which DFT may not use (12 atoms): 8 s on 4 vCPUs (Intel Xeon).", "The learned potential PET-OMat, screening and relaxations of candidate slabs, 3 runs (at most 112 atoms): from 54 s (1 face) to 2.8 min (12 faces) on 16 vCPUs (AMD EPYC), summing to 5.7 min.", "r²SCAN relaxation in a fixed cell (24 atoms, 36 k-points, cell with vacuum, 5 steps): 25 s on 4 vCPUs (Intel Xeon 6975P-C).", "r²SCAN relaxation in a fixed cell (36 atoms, 36 k-points, cell with vacuum, 5 steps): 2.5 min on 16 vCPUs (AMD EPYC).", "r²SCAN single point, 5 runs: from 37 s (24 atoms, 81 k-points, cell with vacuum) to 4.0 min (12 atoms, 1,134 k-points) on 4 vCPUs, summing to 11 min.", "r²SCAN relaxation in a fixed cell (48 atoms, 36 k-points, cell with vacuum, 5 steps): 2.3 min on 16 vCPUs (AMD EPYC).", "r²SCAN single point (48 atoms, 45 k-points, cell with vacuum): 86 s on 16 vCPUs (AMD EPYC).", "Together these used 4.0 vCPU-hours.", "These runs were for 3 cuts of its faces together."]}}